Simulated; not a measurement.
{"formula": "Hf3ZrO8", "space_group": "P1", "property": "point defect", "of": {"defect": "interstitial Zr"}, "method": {"name": "HSE06 supercell at one k-point, with the atoms held where r²SCAN left them after a search in PBEsol, and corrected for its size", "program": "VASP 6.6.1, with our DFT code for the band gap and the permittivities, and pydefect 0.10.1 for the correction", "known_error": "This sort of defect wasn't checked systematically, but donors' levels deeper than 0.1 eV were 0.3 eV from measured ones on average, and anion vacancies' 0.5 eV."}, "notes": ["Charges from +4 to 0 were calculated, in a supercell of 96 atoms whose images lie 10.5 Å apart. There, at one mean-value k-point, away from Γ, VASP relaxed eleven defect structures with PBEsol, and then, with r²SCAN, the best at each charge that the defect held. A relaxation stops, often at its first step in the second functional, once it is predicted to gain under 4 meV more in the first or 8 meV in the second, and that gain is counted. One that runs out of steps may have up to 50 meV left. The size correction (after Kumagai and Oba) uses a static permittivity of 20 to 25 by axis.", "Each charge's spin was chosen in PBEsol, at a k-point that splits degenerate levels, so a higher one may be the true one. Only its likeliest places were calculated, so a lower one may have been missed. Only the nearest neighbours are listed, so longer bonds may be left out.", "The remaining notes are on the crystal's structure and ground state.", "The gap in r²SCAN is typically 20 to 30% too narrow, by our tests."], "caution": "Some of these results are doubtful; see the notes after them.", "values": {"host_band_gap_eV": 5.78, "stable_charges": [4, 3, 2, 1, 0], "further_charges_may_be_stable": true, "transition_levels": [{"charges": "+4/+3", "above_valence_band_eV": 3.58, "below_conduction_band_eV": 2.2}, {"charges": "+3/+2", "above_valence_band_eV": 3.67, "below_conduction_band_eV": 2.11}, {"charges": "+2/+1", "above_valence_band_eV": 3.82, "below_conduction_band_eV": 1.96}, {"charges": "+1/0", "above_valence_band_eV": 4.13, "below_conduction_band_eV": 1.65}]}, "structure": {"cell": {"a": 5.041, "b": 5.069, "c": 5.256, "alpha": 90.09, "beta": 90.01, "gamma": 90.15}, "sites": [["Hf", "1a", 0, 0, 0], ["Hf", "1a", 0, 0.5007, 0.4353], ["Hf", "1a", 0.5346, 0.5004, 0.9356], ["Zr", "1a", 0.5329, 0.0008, 0.4989], ["O", "1a", 0.1954, 0.1417, 0.3358], ["O", "1a", 0.2008, 0.6429, 0.1035], ["O", "1a", 0.3369, 0.1406, 0.8374], ["O", "1a", 0.3373, 0.6371, 0.6027], ["O", "1a", 0.7301, 0.2514, 0.1981], ["O", "1a", 0.7312, 0.7498, 0.2353], ["O", "1a", 0.8069, 0.2504, 0.7001], ["O", "1a", 0.8076, 0.7491, 0.7367]], "relaxed_in": "r²SCAN", "starting_structure": "an ordered model of a disordered alloy, made by putting other elements into a structure from the Materials Project or the Crystallography Open Database and relaxing it with the learned potential PET-OMat"}, "ground_state": {"method": "r²SCAN", "program": "our DFT code", "energy_above_hull_meV_per_atom": 20, "magnetic_order": "none"}, "repeats": [{"of": "the study of a defect in HSE06", "report": ["Our DFT code repeated one HSE06 run for each charge that counts, on the structure that was picked from VASP's runs, with its own PAW files. Counting from the valence-band top, it has (+4/+3) at 3.55 eV (3.58 eV); (+3/+2) at 3.71 eV (3.67 eV); (+2/+1) at 3.83 eV (3.82 eV); (+1/0) at 4.03 eV (4.13 eV). VASP's values are in brackets. The gap, the step from the supercell's k-point to the true valence-band top and the permittivity weren't repeated. Our DFT code's orbitals weren't examined, so VASP's runs decide which states count.", "VASP finds no acceptor level, and the states that our DFT code repeated give none."], "run_times": {"this_calculation": ["Our DFT code, HSE06 single point, 6 runs (1 k-point): from 83 s (97 atoms, charged cell) to 3.7 min (97 atoms, spin-polarised, charged cell) on 16 vCPUs (AMD EPYC), summing to 13 min.", "pydefect, finite-size charge corrections, 4 runs: 2 to 3 s each on 4 vCPUs (AMD EPYC), summing to 10 s.", "Our DFT code, r²SCAN single point with band energies (12 atoms, 128 k-points, bands at 26 k-points): 20 s on 4 vCPUs (AMD EPYC).", "Together these used 3.6 vCPU-hours."]}}], "notes_on_the_results": {"notes": ["VASP then ran HSE06 on five of the defect's structures and on the perfect cell, with the atoms held. Those are the states that were stable in r²SCAN or might become so, and the hybrid hasn't tested any other charge. The valence-band top is the perfect cell's highest level, moved by r²SCAN's step from its k-point to the true top, and the gap of 5.8 eV is HSE06's by our DFT code. These values leave out spin–orbit coupling, which narrows the ground state's gap by 0.03 eV.", "As the Fermi level rises through the gap, the defect's charge goes from +4 to +3, then +2, then +1, then 0. (+4/+3) lies 3.58 eV above the valence-band top and 2.20 eV below the conduction-band bottom. (+3/+2) lies 3.67 eV above the valence-band top and 2.11 eV below the conduction-band bottom. (+2/+1) lies 3.82 eV above the valence-band top and 1.96 eV below the conduction-band bottom. (+1/0) lies 4.13 eV above the valence-band top and 1.65 eV below the conduction-band bottom. No negative state was found to be stable in the gap.", "Counting from the valence-band top, the study from r²SCAN's energies, in the same gap, has (+4/+3) at 3.47 eV; (+3/+2) at 3.63 eV; (+2/+1) at 3.70 eV; (+1/0) at 4.03 eV.", "At a charge of +4, it has 6 O at 1.98 to 2.24 Å. At a charge of +3, with one unpaired electron and 52% of the atoms' spin on one Zr, it has 7 O at 2.03 to 2.41 Å. At a charge of +2, it has 7 O at 2.05 to 2.43 Å. At a charge of +1, with one unpaired electron and 46% of the atoms' spin on one Zr, it has 7 O at 2.12 to 2.41 Å. At a charge of 0, it has 8 O at 2.16 to 2.60 Å, and one O atom has moved 0.8 Å away from it.", "Where Zr has a partly filled d or f shell, its levels are less sure, since its structures and spins are r²SCAN's, and a hybrid too can misplace such a shell. No run was made at a negative charge, since the search stops where PBEsol shows no level of the defect's own for more electrons, so such a state isn't ruled out.", "The charges +3 and +2 are stable by 0.07 eV at most, which is within this method's error, so they may not all be stable. HSE06 often makes so wide a gap too narrow, by a few tenths of an eV or, in the widest, by over 2 eV, so levels may lie further from one edge or both than is given, and one just inside the true gap may be missed."]}, "run_times": {"this_property": ["Our DFT code, r²SCAN single point (12 atoms, 90 k-points): 11 s on 4 vCPUs (AMD EPYC).", "Our DFT code, HSE06 single point with band energies (12 atoms, 36 k-points, bands at 2 k-points): 37 s on 16 vCPUs (AMD EPYC).", "Our DFT code, r²SCAN single point with band energies (12 atoms, 128 k-points, bands at 4 k-points): 13 s on 4 vCPUs (AMD EPYC).", "Our DFT code, r²SCAN DFPT Γ-point phonons, permittivity and Born charges with their ground state (12 atoms, 90 k-points, 90-point k-mesh for the density and further k-points of its own for the field's response): 76 s on 16 vCPUs (Intel Xeon).", "pydefect, finite-size charge corrections, 17 runs: 2 to 3 s each on 4 vCPUs (AMD EPYC), summing to 43 s.", "Its runs, timed or not, include those on the perfect crystal, and the semilocal search for the defect's structures."]}}